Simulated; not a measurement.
{"property": "hyperfine couplings of a paramagnetic defect, as ESR and ENDOR would see them", "host": "α-Al₂O₃", "formula": "Al2O3", "defect": "Mg on a site of Al next to an interstitial H", "symbol": "Mg_Al–H_i", "charge": 2, "spin_S": "1", "method": "Every coupling is calculated by DFT, and not measured, in the plane-wave PAW program VASP 6.6.1 (a patched build), with the tensors as in Szász, Hornos, Marsman and Gali (Phys. Rev. B 88, 075202). Each is under its method's name: the screened hybrid HSE06; DD-PBE0, an unscreened hybrid with a share of 1/ε∞ = 0.322 of exact exchange (with ε∞ from r²SCAN in our DFT code); the meta-GGA r²SCAN; or the GGA PBEsol. With less exact exchange a trapped carrier tends to spread further. The cell has 190 sites, on r²SCAN's lattice from our DFT code, with the Γ point alone, a cutoff of 405 eV and the PAW files Al_GW, H, Mg_pv and O. The starting structure and the spin came from an earlier search over sites, shapes and spins, in r²SCAN and HSE06 in our DFT code. HSE06 relaxed it at that spin, aiming at forces under 0.05 eV/Å. Each method was then made self-consistent at that one structure and spin, from HSE06's orbitals. The contact term includes VASP's perturbative term for the core's polarisation at O, which VASP finds with a GGA's potential in every method. It leaves out the frozen core's polarisation at Al and Mg. No zero-field splitting is given, since this method can't give one for spins on heavier atoms or on separate anions. The calculation is scalar-relativistic, with no spin–orbit coupling, and so has no g shift and no orbital term. It has no vibrations either. Nuclear spins, moments and abundances are from EasySpin's table, after Stone (IAEA INDC(NDS)-0658 and 0650).", "lab_check": "For nuclei other than transition-metal guests' own, the method passed its check against 73 measured couplings of 45 centres: HSE06's median error in a coupling's size was 7%, with 65 within 30%. DD-PBE0's was 7%, r²SCAN's 10% and PBEsol's 19%. HSE06's median error in 16 measured quadrupole couplings' sizes was 8%, and 58 of 71 centres had the point group of their source's model. Signs weren't checked, and many of the measured values were read from abstracts or from others' tables. Another 8 measured centres have no finished calculation.", "known_error": "In tests in HSE06 on a few centres, the largest coupling of the atom with the most spin changed by up to 7% in a cell twice as large (5 centres, in SiC, AlN, Si₃N₄ and HfO₂), by up to 3% with a higher cutoff and finer grids (9 centres), and by under 1% when relaxed further (10). In the first two of those tests, weaker couplings changed by up to 11% and 6%. All of those were at the Γ point. For five more centres in smaller cells of InGaZnO₄, In₂O₃ and ZnO, three of them at a mean-value point, the higher cutoff and finer grids changed none by over 4%. In narrower gaps the spin reaches further, and the errors are larger: for Se⁺ in Si, in PBEsol, 512 sites on a mesh changed the nearest Si's coupling by about 20%, and a weaker one by over a factor of two. Each PAW file was tested on a few small radicals or free ions, against all-electron X2C in PySCF in the same functional, with the coupling's operator by our own code. Each isotope below has VASP's error in a for the worst test with s-like spin, and for the worst with pure p or d spin, whose a comes from polarisation alone, where there was such a test. Those errors are percentages of the all-electron HSE06 value, and a positive one lies on the side away from zero. With p or d spin, much of r²SCAN's and PBEsol's difference from HSE06 in a is this error in the core's treatment, so b and the atoms' spins compare the functionals more fairly. The field gradients weren't tested in that way. Quadrupole couplings of B, Zn, Ga, Ge and In may be somewhat off. Searching 61 defects again, with three times the random moves, found a lower state at 7 of their 183 stable charges (4%).", "definitions": "Couplings are for H = S·A·I, with the state's whole spin S, and include the sign of the isotope's magnetic moment. The isotropic part a is the contact term. The axial part b is half of the dipolar principal value of largest size, so an axial tensor has a + 2b along its axis and a − b across it. At g = 2, 28.0 MHz splits a line by 1 mT. Vzz is the electric field gradient's principal value of largest size, and η is |Vxx − Vyy|/|Vzz|. In the methods other than HSE06, b and Vzz are from the principal values whose axes lie nearest to HSE06's. An atom's spin is the net spin, in electrons, of all the space that is nearer to it than to any other atom, so a vacancy's is shared among its neighbours. The parts by angular momentum are those within its PAW sphere, which misses much of a diffuse orbital and can take in some of a neighbour's. Places are in Å from the defect's middle. They and the axes are in the Cartesian frame of the primitive cell below. A small v is a vacancy.", "notes": ["The quadrupole coupling of Al may be somewhat too small, through its PAW file."], "structure_in_HSE06": {"in_words": "One Mg lies between the sites, with 6 O at 1.89 to 2.18 Å and 1 H at 2.40 Å. One H lies between the sites, with 1 O at 0.99 Å. A 6-fold site of Al is empty, 1.45 Å from the Mg and 1.40 Å from the H. Those two atoms are 2.40 Å apart.", "atoms_as_element_x_y_z_spin": ["Mg -0.03 -0.45 -1.15 0.00", "H 0.07 0.87 0.85 0.00", "O 0.66 0.88 1.65 0.01", "O -0.98 1.07 -0.47 0.01", "O -0.85 -2.03 -0.52 0.03", "O 1.77 -0.32 -0.54 0.01", "O 0.82 -1.74 -2.64 0.00", "O -1.60 -0.50 -2.62 0.00", "O 0.69 -1.80 1.80 0.80", "O 0.67 0.99 -2.64 0.00", "O -1.64 -0.38 1.81 0.77", "Al -0.06 2.42 2.54 0.00", "Al 2.39 0.93 0.74 0.00", "O 1.61 2.20 -0.53 0.00", "O -1.69 2.45 1.64 0.00", "Al -0.04 -0.42 3.02 -0.01", "Al -2.45 1.01 0.75 -0.01", "Al -0.03 -0.42 -3.70 0.00"]}, "spin_on_all_atoms_by_element": {"HSE06": {"Al": -0.04, "H": 0.0, "Mg": 0.0, "O": 2.04}, "DD-PBE0": {"Al": -0.04, "H": 0.0, "Mg": 0.0, "O": 2.04}, "r²SCAN": {"Al": -0.04, "H": 0.0, "Mg": 0.0, "O": 2.04}, "PBEsol": {"Al": -0.02, "H": 0.0, "Mg": 0.0, "O": 2.02}}, "isotopes": {"¹H": {"I": "1/2", "γ/2π_MHz/T": 42.577, "natural_abundance_percent": 99.9885, "tests_on_radicals": {"with s-like spin": {"all_electron_a_in_HSE06_MHz": 1440, "VASP's_error_percent": {"HSE06": 0, "r²SCAN": 1, "PBEsol": 0}}}}, "²⁵Mg": {"I": "5/2", "γ/2π_MHz/T": -2.608, "Q_barn": 0.199, "natural_abundance_percent": 10.0, "tests_on_radicals": {"with s-like spin": {"all_electron_a_in_HSE06_MHz": -177, "VASP's_error_percent": {"HSE06": 0, "r²SCAN": -6, "PBEsol": 0}}, "VASP's_error_in_b_in_HSE06_percent": 1}}, "¹⁷O": {"I": "5/2", "γ/2π_MHz/T": -5.774, "Q_barn": -0.0256, "natural_abundance_percent": 0.038, "tests_on_radicals": {"with s-like spin": {"all_electron_a_in_HSE06_MHz": -275, "VASP's_error_percent": {"HSE06": 3, "r²SCAN": 15, "PBEsol": 6}}, "with pure p spin": {"all_electron_a_in_HSE06_MHz": -58.8, "VASP's_error_percent": {"HSE06": 5, "r²SCAN": 69, "PBEsol": 19}}, "VASP's_error_in_b_in_HSE06_percent": 2}}, "²⁷Al": {"I": "5/2", "γ/2π_MHz/T": 11.103, "Q_barn": 0.1466, "natural_abundance_percent": 100.0, "tests_on_radicals": {"with s-like spin": {"all_electron_a_in_HSE06_MHz": 640, "VASP's_error_percent": {"HSE06": -1, "r²SCAN": -5, "PBEsol": 0}}, "with pure p spin": {"all_electron_a_in_HSE06_MHz": -118, "VASP's_error_percent": {"HSE06": 4, "r²SCAN": 11, "PBEsol": -4}}, "VASP's_error_in_b_in_HSE06_percent": 0}}}, "about_the_shells": "No symmetry was imposed on the runs. The approximate point group has those of the crystal's operations that keep the nearby atoms within 0.07 Å (0.2 Å in a flexible network, if its bonds match), and the main spins and their couplings within 15%, in HSE06 or on a mesh if one was run. Spins and tensors are averaged over it, since the supercell and its k-point often have less symmetry than the defect. Where they split like nuclei by more than that, the group found is too low. A shell is the nuclei of one element that lie about as far from the defect's middle and whose principal values match within about 5% of the largest, by symmetry or by chance. Its values are their mean, and its place, neighbours and axis are those of one of them. Only the defect's own atoms, those with the most spin and the most strongly coupled are given, and none that lies nearly as close to the defect's image in the next cell. The values are for one frozen structure, whose spin can be gathered on fewer atoms than ESR finds. A real centre that hops or tunnels between like distortions shows their average, and one on another of the host's sites may differ.", "approximate_point_group": "C1", "shells": [{"nucleus": "¹H", "count": 1, "role": "the defect's own", "place_Å": "0.07 0.87 0.85", "from_the_nearest_atom_with_the_most_spin_Å": 2.9, "neighbours": "1 O at 0.99 Å", "spin_on_each_atom": {"HSE06": 0.001, "DD-PBE0": 0.001, "r²SCAN": 0.0, "PBEsol": 0.001}, "isotropic_a_MHz": {"HSE06": -0.28, "DD-PBE0": -0.24, "r²SCAN": -0.36, "PBEsol": -0.41}, "axial_b_MHz": {"HSE06": 2.29, "DD-PBE0": 2.42, "r²SCAN": 2.01, "PBEsol": 1.68}, "principal_values_in_HSE06_MHz": [4.31, -3.63, -1.5], "axis_of_b_in_HSE06": "0.46 0.79 -0.40"}, {"nucleus": "²⁵Mg", "count": 1, "role": "the defect's own", "place_Å": "-0.03 -0.45 -1.15", "from_the_nearest_atom_with_the_most_spin_Å": 3.32, "neighbours": "6 O at 1.89 to 2.18 Å", "spin_on_each_atom": {"HSE06": -0.001, "DD-PBE0": -0.001, "r²SCAN": -0.001, "PBEsol": 0.0}, "isotropic_a_MHz": {"HSE06": 0.04, "DD-PBE0": 0.07, "r²SCAN": -0.04, "PBEsol": -0.1}, "axial_b_MHz": {"HSE06": -0.08, "DD-PBE0": -0.08, "r²SCAN": -0.08, "PBEsol": -0.07}, "principal_values_in_HSE06_MHz": [0.15, -0.12, 0.1], "axis_of_b_in_HSE06": "-0.13 -0.25 0.96", "quadrupole_coupling_eQVzz/h_MHz": {"HSE06": 12.1, "DD-PBE0": 12.0, "r²SCAN": 12.0, "PBEsol": 11.4}, "η_in_HSE06": 0.21}, {"nucleus": "¹⁷O", "count": 1, "role": "the one with the most spin in HSE06", "place_Å": "0.69 -1.80 1.80", "neighbours": "3 Al at 1.90 to 1.99 Å", "spin_on_each_atom": {"HSE06": 0.799, "DD-PBE0": 0.839, "r²SCAN": 0.716, "PBEsol": 0.605}, "spin_in_its_sphere_in_HSE06": {"s": 0.013, "p": 0.654}, "isotropic_a_MHz": {"HSE06": -27.4, "DD-PBE0": -31.0, "r²SCAN": -47.2, "PBEsol": -14.1}, "core's_part_of_a_in_HSE06_MHz": 52.2, "axial_b_MHz": {"HSE06": -60.7, "DD-PBE0": -63.6, "r²SCAN": -54.4, "PBEsol": -43.3}, "principal_values_in_HSE06_MHz": [-149, 34.9, 31.7], "axis_of_b_in_HSE06": "-0.08 -0.60 0.80", "quadrupole_coupling_eQVzz/h_MHz": {"HSE06": -12.6, "DD-PBE0": -13.4, "r²SCAN": -10.8, "PBEsol": -7.82}, "η_in_HSE06": 0.14}, {"nucleus": "¹⁷O", "count": 1, "place_Å": "-1.64 -0.38 1.81", "from_the_nearest_atom_with_the_most_spin_Å": 2.72, "neighbours": "3 Al at 1.88 to 2.00 Å", "spin_on_each_atom": {"HSE06": 0.771, "DD-PBE0": 0.813, "r²SCAN": 0.691, "PBEsol": 0.581}, "spin_in_its_sphere_in_HSE06": {"s": 0.012, "p": 0.633}, "isotropic_a_MHz": {"HSE06": -26.1, "DD-PBE0": -29.4, "r²SCAN": -45.3, "PBEsol": -13.4}, "core's_part_of_a_in_HSE06_MHz": 50.5, "axial_b_MHz": {"HSE06": -59.9, "DD-PBE0": -62.9, "r²SCAN": -54.2, "PBEsol": -44.3}, "principal_values_in_HSE06_MHz": [-146, 34.2, 33.5], "axis_of_b_in_HSE06": "-0.49 0.35 0.80", "quadrupole_coupling_eQVzz/h_MHz": {"HSE06": -12.4, "DD-PBE0": -13.2, "r²SCAN": -10.7, "PBEsol": -8.05}, "η_in_HSE06": 0.19}, {"nucleus": "¹⁷O", "count": 1, "place_Å": "-3.12 -0.52 3.75", "from_the_nearest_atom_with_the_most_spin_Å": 4.47, "neighbours": "4 Al at 1.88 to 2.03 Å", "spin_on_each_atom": {"HSE06": 0.156, "DD-PBE0": 0.133, "r²SCAN": 0.176, "PBEsol": 0.187}, "spin_in_its_sphere_in_HSE06": {"s": 0.004, "p": 0.138}, "isotropic_a_MHz": {"HSE06": -11.9, "DD-PBE0": -12.5, "r²SCAN": -15.1, "PBEsol": -7.44}, "core's_part_of_a_in_HSE06_MHz": 11.3, "axial_b_MHz": {"HSE06": -13.6, "DD-PBE0": -11.8, "r²SCAN": -15.0, "PBEsol": -15.1}, "principal_values_in_HSE06_MHz": [-39.1, 1.8, 1.63], "axis_of_b_in_HSE06": "-0.62 -0.14 0.77", "quadrupole_coupling_eQVzz/h_MHz": {"HSE06": -1.08, "DD-PBE0": -0.93, "r²SCAN": -1.3, "PBEsol": -1.41}, "η_in_HSE06": 0.87}, {"nucleus": "¹⁷O", "count": 1, "place_Å": "1.59 -3.03 3.75", "from_the_nearest_atom_with_the_most_spin_Å": 2.48, "neighbours": "4 Al at 1.87 to 2.02 Å", "spin_on_each_atom": {"HSE06": 0.129, "DD-PBE0": 0.108, "r²SCAN": 0.152, "PBEsol": 0.168}, "spin_in_its_sphere_in_HSE06": {"s": 0.003, "p": 0.115}, "isotropic_a_MHz": {"HSE06": -9.8, "DD-PBE0": -10.2, "r²SCAN": -12.7, "PBEsol": -6.26}, "core's_part_of_a_in_HSE06_MHz": 9.44, "axial_b_MHz": {"HSE06": -11.4, "DD-PBE0": -9.81, "r²SCAN": -13.1, "PBEsol": -13.7}, "principal_values_in_HSE06_MHz": [-32.6, 1.64, 1.6], "axis_of_b_in_HSE06": "0.44 -0.46 0.77", "quadrupole_coupling_eQVzz/h_MHz": {"HSE06": -0.94, "DD-PBE0": -0.94, "r²SCAN": -1.08, "PBEsol": -1.26}, "η_in_HSE06": 0.87}, {"nucleus": "²⁷Al", "count": 1, "place_Å": "-2.49 -1.91 2.51", "from_the_nearest_atom_with_the_most_spin_Å": 3.26, "neighbours": "6 O at 1.83 to 2.00 Å", "spin_on_each_atom": {"HSE06": -0.009, "DD-PBE0": -0.009, "r²SCAN": -0.008, "PBEsol": -0.005}, "spin_in_its_sphere_in_HSE06": {"s": -0.003, "p": -0.005, "d": -0.001}, "isotropic_a_MHz": {"HSE06": -12.9, "DD-PBE0": -13.1, "r²SCAN": -11.6, "PBEsol": -9.81}, "axial_b_MHz": {"HSE06": 0.6, "DD-PBE0": 0.64, "r²SCAN": 0.45, "PBEsol": 0.34}, "principal_values_in_HSE06_MHz": [-13.8, -13.1, -11.7], "axis_of_b_in_HSE06": "0.70 0.58 -0.41", "quadrupole_coupling_eQVzz/h_MHz": {"HSE06": -2.56, "DD-PBE0": -2.66, "r²SCAN": -2.36, "PBEsol": -2.48}, "η_in_HSE06": 0.4}, {"nucleus": "²⁷Al", "count": 1, "place_Å": "-0.04 -0.42 3.02", "from_the_nearest_atom_with_the_most_spin_Å": 1.99, "neighbours": "6 O at 1.83 to 2.01 Å", "spin_on_each_atom": {"HSE06": -0.01, "DD-PBE0": -0.011, "r²SCAN": -0.011, "PBEsol": -0.008}, "spin_in_its_sphere_in_HSE06": {"s": -0.003, "p": -0.006, "d": -0.003}, "isotropic_a_MHz": {"HSE06": -12.7, "DD-PBE0": -13.0, "r²SCAN": -12.2, "PBEsol": -11.2}, "axial_b_MHz": {"HSE06": -0.49, "DD-PBE0": -0.52, "r²SCAN": -0.39, "PBEsol": -0.33}, "principal_values_in_HSE06_MHz": [-13.7, -12.4, -12.1], "axis_of_b_in_HSE06": "0.37 0.70 -0.61", "quadrupole_coupling_eQVzz/h_MHz": {"HSE06": 5.54, "DD-PBE0": 5.68, "r²SCAN": 5.11, "PBEsol": 5.08}, "η_in_HSE06": 0.23}], "agreement_between_methods": {"about": "Each is against HSE06. The overlap is 1 − Σ|s − s′|/Σ(|s| + |s′|) over all atoms, and is 1 where their spins are the same. The counts and the mean are over the shells above that have a principal value of 5 MHz or more in HSE06, and the mean is of the changes' sizes, in the principal value whose axis lies nearest to that of HSE06's largest.", "DD-PBE0": {"overlap_of_the_atoms'_spins": 0.96, "shells_with_the_same_sign_of_a": "6 of 6", "same_strongest_shell": true, "mean_change_in_the_largest_principal_value_percent": 6}, "r²SCAN": {"overlap_of_the_atoms'_spins": 0.92, "shells_with_the_same_sign_of_a": "6 of 6", "same_strongest_shell": true, "mean_change_in_the_largest_principal_value_percent": 10}, "PBEsol": {"overlap_of_the_atoms'_spins": 0.81, "shells_with_the_same_sign_of_a": "6 of 6", "same_strongest_shell": false, "mean_change_in_the_largest_principal_value_percent": 18}}, "host_crystal": {"space_group": "R-3c", "primitive_cell_Å": ["-4.7596 0.0000 0.0000", "2.3798 -4.1219 0.0000", "-2.3798 1.3740 4.3321"], "supercell_matrix": [[-2, -3, -1], [0, 2, -1], [3, 0, -1]], "nearest_image_Å": 12.7}, "run_times": ["a rough start in PBEsol or PBEsol+U, an HSE06 relaxation, and the couplings in HSE06 and then in the three other methods, in VASP (191 atoms): 3,436 s on 16 vCPUs (Intel Xeon)."]}